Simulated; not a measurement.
{"formula": "Sc4CuS2", "space_group": "Cmcm", "property": "electric field gradients and quadrupole couplings", "method": {"name": "r²SCAN", "program": "dft", "known_error": "In our tests on 74 crystals, 83 quadrupole couplings of various elements lay typically 10% from the measured ones, and within 25% four times in five, though small ones can be far off."}, "notes": ["The gradients are for atoms at rest. Vzz is the tensor's principal value of largest size. A coupling is the size of eQVzz/h, for the isotope's tabulated quadrupole moment Q (Stone, IAEA, INDC(NDS)-0833, 2021). A site's number counts its element's sites in the structure's order."], "caution": "Some of these results are doubtful; see the notes after them.", "structure": {"cell": {"a": 3.607, "b": 11.825, "c": 12.556}, "sites": [["Sc", "4a", 0, 0, 0], ["Sc", "4c", 0, 0.4445, 0.25], ["Sc", "8f", 0, 0.276, 0.6238], ["Cu", "4c", 0, 0.1119, 0.25], ["S", "8f", 0, 0.3627, 0.0612]], "relaxed_in": "r²SCAN", "starting_structure": "a calculated one from the Alexandria database"}, "values": {"sites": {"Sc1": {"Vzz_1e21_V_per_m2": 0.82, "asymmetry": 0.26, "isotope": "45Sc", "quadrupole_coupling_size_MHz": 4.35, "highest_NQR_line_MHz": 0.926}, "Sc2": {"Vzz_1e21_V_per_m2": 0.08, "asymmetry": 0.44, "isotope": "45Sc", "quadrupole_coupling_size_MHz": 0.445, "highest_NQR_line_MHz": 0.093}, "Sc3": {"Vzz_1e21_V_per_m2": -1.81, "asymmetry": 0.22, "isotope": "45Sc", "quadrupole_coupling_size_MHz": 9.61, "highest_NQR_line_MHz": 2.05}, "Cu": {"Vzz_1e21_V_per_m2": -3.9, "asymmetry": 0.07, "Vzz_axis": "along c", "isotope": "63Cu", "quadrupole_coupling_size_MHz": 20.7, "highest_NQR_line_MHz": 10.4}, "S": {"Vzz_1e21_V_per_m2": -0.14, "asymmetry": 0.26, "isotope": "33S", "quadrupole_coupling_size_MHz": 0.241, "highest_NQR_line_MHz": 0.122}}}, "ground_state": {"method": "r²SCAN", "program": "dft", "energy_above_hull_meV_per_atom": 14, "magnetic_order": "none"}, "notes_on_the_results": {"notes": ["By Löwdin's projections, Cu's d orbitals hold 9.66 electrons, and dxy + dx²−y² − (dxz + dyz)/2 − dz² is −0.01, with z along the axis of Vzz. These counts move charge from anions to cations, so they compare only between sites with like neighbours, and to about 0.03 electron. A positive imbalance makes Vzz more positive, but uneven p orbitals, which aren't counted, often outweigh it.", "At Sc1, Sc2, Sc3 and S, a coarser mesh of k-points may change the gradient by up to a quarter, or by 0.04 × 10²¹ V/m² where it is small."]}, "run_times": {"this_property": ["r²SCAN single point with electric field gradients, 2 runs (14 atoms): 12 s (324 k-points) and 21 s (768 k-points) on 16 vCPUs (AMD EPYC).", "r²SCAN single point (14 atoms, 324 k-points): 18 s on 16 vCPUs (AMD EPYC).", "Together these used 14 vCPU-minutes."]}}